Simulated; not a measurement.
{"formula": "Sr4MnPdO8", "space_group": "Cmmm", "property": "band gap", "method": {"name": "HSE06, without phonons or spin–orbit coupling", "program": "dft", "known_error": "In our tests on 44 magnetic insulators of 3d metals, HSE06 missed the measured gap, mostly an edge of absorption, by 0.7 eV on average, and was usually too wide."}, "notes": ["Those differ slightly, which adds to the error of any difference between the runs, and can by itself fail a check.", "The least direct gap is taken within one spin.", "HSE06 can hold up moments and open a false gap in a compound that is really a metal, as many with one d electron or a mixed valence are.", "Coordinates of k are in the reciprocal axes of the conventional cell.", "The remaining notes are on the crystal's structure and ground state.", "r²SCAN+U can choose the wrong magnetic order, or give one to a crystal that really has none."], "caution": "The crystal's structure or ground state is in some doubt; see the notes after the results.", "structure": {"cell": {"a": 5.466, "b": 12.489, "c": 5.468}, "sites": [["Sr", "4i", 0, 0.3557, 0], ["Sr", "4j", 0, 0.1428, 0.5], ["Mn", "2a", 0, 0, 0], ["Pd", "2c", 0.5, 0, 0.5], ["O", "4i", 0, 0.1554, 0], ["O", "4j", 0, 0.3379, 0.5], ["O", "8o", 0.2445, 0, 0.2439]], "relaxed_in": "r²SCAN+U (U = 1.7 eV on Mn)", "starting_structure": "a calculated one, made by putting other elements into a structure from the Materials Project or the Crystallography Open Database and relaxing it with the learned potential PET-OMat"}, "values": {"band_gap_eV": 0.37, "gap_type": "between opposite spins", "valence_top_at": "zone-boundary point k = (0, 1, 0)", "conduction_bottom_at": "zone-boundary point k = (0, 1, 0)", "least_direct_gap_eV": 0.48, "least_direct_gap_at": "zone-boundary point k = (0, 1, 0)", "sizes_of_the_largest_moments_within_atomic_spheres_μB": {"Mn": 2.58}}, "ground_state": {"method": "r²SCAN+U", "program": "dft", "energy_above_hull_meV_per_atom": 22, "band_gap_eV": 0.0, "magnetic_order": "ferromagnetic", "kind_of_order_is_decided_in_this_method": false}, "notes_on_the_results": {"notes": ["The valence top is in the minority spin, and the conduction bottom in the other.", "The remaining notes are on the crystal's structure and ground state.", "The magnetic order is undecided, since the lowest states are too close to rank with confidence.", "The crystal comes out as a metal with its U, which suits insulators: a U favours moments, and an order of charges or orbitals that would open a gap can be missed."]}, "run_times": {"this_property": ["HSE06 single point with band energies, 2 runs (14 atoms, 90 k-points, spin-polarised): 79 s (bands at 9 k-points) and 2.2 min (bands at 4 k-points) on 16 vCPUs (AMD EPYC).", "PBEsol+U single point, 6 runs (14 atoms, 3×3×3 k-mesh, spin-polarised): 7 to 10 s each on 4 vCPUs (AMD EPYC), summing to 53 s.", "PBEsol+U search for the lowest filling of the orbitals (14 atoms, 3×3×3 k-mesh, spin-polarised, light settings): 7 s on 4 vCPUs (AMD EPYC).", "HSE06 single point with band energies (14 atoms, 90 k-points, bands at 9 k-points, spin-polarised): 5.0 min on 16 vCPUs (AMD EPYC).", "Together these used 2.3 vCPU-hours."]}}